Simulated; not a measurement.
{"formula": "C16H18BrNO2", "space_group": "P2_1", "property": "spin–orbit splittings at the band edges", "method": {"name": "r²SCAN with spin–orbit coupling", "program": "dft", "known_error": "In our tests on 11 semiconductors with no atom heavier than tellurium, r²SCAN's split-off energies were typically 5% under the measured ones (in Carrier and Wei, arXiv:cond-mat/0403409), while its gaps are usually too narrow, and its spin splittings have had only one test against measurement (Sakano et al., arXiv:1205.3005)."}, "notes": ["The bands, and so the gap, were made self-consistent with spin–orbit coupling, with no atom moved.", "Coordinates of k are in the reciprocal axes of the conventional cell.", "The remaining notes are on the crystal's structure and ground state.", "In a crystal of molecules, the gap in r²SCAN+rVV10 was typically 35 to 45% narrower than by G₀W₀ in our tests."], "values": {"r²SCAN_gap_without_the_coupling_eV": 4.28, "r²SCAN_gap_with_the_coupling_eV": 4.28, "valence_top_at": "near k = (0, 0, 0.46)", "conduction_bottom_at": "Γ", "valence_spin_splitting_meV": 1, "valence_spin_splitting_coefficient_α_eV_Å": "under 0.05", "conduction_spin_splitting_meV": 0, "conduction_spin_splitting_coefficient_α_eV_Å": "under 0.05"}, "structure": {"cell": {"a": 8.898, "b": 5.964, "c": 13.628, "beta": 99.42}, "sites": [["C", "2a", 0.0066, 0, 0.2178], ["C", "2a", 0.046, 0.8568, 0.2981], ["C", "2a", 0.0875, 0.1981, 0.2121], ["C", "2a", 0.0925, 0.8266, 0.5412], ["C", "2a", 0.1646, 0.9114, 0.3746], ["C", "2a", 0.1902, 0.7602, 0.4641], ["C", "2a", 0.2082, 0.252, 0.2868], ["C", "2a", 0.2284, 0.5761, 0.0468], ["C", "2a", 0.2455, 0.1097, 0.3683], ["C", "2a", 0.2938, 0.3748, 0.0242], ["C", "2a", 0.3101, 0.7236, 0.1144], ["C", "2a", 0.4207, 0.252, 0.6597], ["C", "2a", 0.4418, 0.3227, 0.0686], ["C", "2a", 0.4545, 0.336, 0.7673], ["C", "2a", 0.4589, 0.6764, 0.1602], ["C", "2a", 0.4787, 0.9742, 0.8652], ["H", "2a", 0.027, 0.3297, 0.4935], ["H", "2a", 0.0175, 0.2025, 0.6976], ["H", "2a", 0.0575, 0.3103, 0.1495], ["H", "2a", 0.0876, 0.4572, 0.8402], ["H", "2a", 0.1062, 0.7063, 0.6024], ["H", "2a", 0.1253, 0.9935, 0.5702], ["H", "2a", 0.1133, 0.6186, 0.0121], ["H", "2a", 0.1627, 0.5888, 0.4392], ["H", "2a", 0.2314, 0.2562, 0.9725], ["H", "2a", 0.2737, 0.4041, 0.2825], ["H", "2a", 0.2587, 0.8798, 0.1327], ["H", "2a", 0.3347, 0.159, 0.4286], ["H", "2a", 0.3457, 0.383, 0.7889], ["H", "2a", 0.3576, 0.6188, 0.5643], ["H", "2a", 0.3928, 0.8962, 0.5511], ["H", "2a", 0.4208, 0.7044, 0.4617], ["H", "2a", 0.4949, 0.1674, 0.0514], ["H", "2a", 0.4806, 0.9917, 0.2345], ["O", "2a", 0.3231, 0.3574, 0.6006], ["O", "2a", 0.4968, 0.0877, 0.635], ["N", "2a", 0.3524, 0.7506, 0.5134], ["Br", "2a", 0.274, 0.9007, 0.8093]], "relaxed_in": "r²SCAN+rVV10", "starting_structure": "a measured one from the Crystallography Open Database"}, "ground_state": {"method": "r²SCAN+rVV10", "program": "dft", "energy_above_hull_meV_per_atom": 166, "magnetic_order": "none"}, "notes_on_the_results": {"notes": ["Without the coupling, neither edge is a threefold level that lies clear of the other bands, so no split-off energy is given.", "Spins at the valence edge: the band's two branches lie within 1 meV of each other. Near the zone-boundary point k = (0, 0, 0.5) they have no splitting that is linear in k, or one with a coefficient under 0.05 eV Å. The fit gives about 0.021, which is too small to be resolved here.", "Spins at the conduction edge: the band's two branches lie within 1 meV of each other. Near Γ they have no splitting that is linear in k, or one with a coefficient under 0.05 eV Å."]}, "run_times": {"this_property": ["r²SCAN single point, 2 runs (76 atoms): 14 s (18 k-points) and 48 s (60 k-points) on 16 vCPUs (Intel Xeon).", "r²SCAN single point with band energies, 3 runs (76 atoms, 18 k-points): from 19 s (bands at 20 k-points) to 55 s (bands at 48 k-points) on 16 vCPUs, summing to 1.9 min.", "r²SCAN+SOC single point with band energies (76 atoms, 18 k-points, with a search for the band edges over many further k-points): 6.8 min on 16 vCPUs (Intel Xeon).", "Together these used 2.6 vCPU-hours."]}}